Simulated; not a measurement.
{"material": "perovskite SrTiO₃ with 2 La for Sr and 1 Sr vacancy in 8 formula units, in the lowest arrangement found, stress-free", "wanted": "its permittivity, soft modes and gap, as a capacitor's dielectric", "series": ["perovskite SrTiO₃ with n times 2 La for Sr and 1 Sr vacancy, in the lowest arrangement found, stress-free: the share changes", "perovskite SrTiO₃ with 2 M for Sr and 1 Sr vacancy in 8 formula units, in the lowest arrangement found, stress-free: M changes", "perovskite ATiO₃ with 2 La for A and 1 A vacancy in 8 formula units, in the lowest arrangement found, stress-free: A changes", "perovskite SrMO₃ with 2 La for Sr and 1 Sr vacancy in 8 formula units, in the lowest arrangement found, stress-free: M changes"], "method": "Plane-wave PAW DFT in VASP 6.6.1 (a patched build, r10), at 0 K and without spin, in a neutral periodic cell, Sr₅La₂Ti₈O₂₄. It has a cutoff of 600 eV, mostly the GW potentials, a correction for Pulay stress, and 8 k-points, moved a quarter of a step off Γ. The learned potential PET-MAD relaxed all 6 distinct arrangements of the added and missing atoms. It then searched for distortions from 190 shaken starts, and PBEsol relaxed its lowest 6 minima and went on from the lowest. The arrangements had two searches, of which the second and longer favoured symmetric ones, and replaced the first only if PBEsol put it 3 meV per formula unit lower. As the cell repeats, its added La atoms form endless rows of sites under 4 Å apart. Each functional relaxed the atoms and the lattice itself, and went on downhill wherever a vibration at Γ was unstable, alone or with a strain, whose stiffness was taken from the learned potential. So only distortions with this cell's period were tried. Force constants are by central differences: along all 114 directions in PBEsol, and along the soft and polar ones (21 in r²SCAN+rVV10 and 22 in the LDA) in the others, with PBEsol's between the rest. Optical permittivities and Born charges are by perturbation theory, which VASP doesn't have for meta-GGAs. So each permittivity that is labelled r²SCAN+rVV10 has that functional's structure and forces, but PBEsol's optical part and Born charges on that structure. For fields of 1 MV/cm, the atoms are relaxed at fixed strain under the field's forces on their zero-field Born charges, with the symmetry that the field leaves. Gaps are on a finer mesh through Γ. A hybrid's is for the r²SCAN+rVV10 structure, as PBEsol's gap there plus the hybrid's change from it on a coarse mesh. The dielectric-dependent hybrid is PBE0 with its share of exact exchange set to 1 over PBEsol's mean optical permittivity there.", "definitions": "Permittivities are relative and at fixed strain, for one domain with classical ions at 0 K, and have no part from moving walls, hopping defects or carriers. a, b and c are the conventional axes of the ideal perovskite structure, as this cell deforms them. Where it shears them, values along a, b and c are along the three perpendicular directions that lie nearest to them. A mean is a third of the trace. A numerical range is for every force constant being 0.1 eV/Å² stiffer or softer, and a permittivity is given as over a value where a direction that carries a dipole is too flat to resolve. The permittivity between two fields is the change in electric displacement over the change in field, each applied to the relaxed cell. An axis's soft mode is the lowest transverse vibration that gives at least a tenth of the ions' permittivity along it, or else the one that gives most. Where several give about a tenth, a slight change in the forces can change which that is. A negative frequency is an imaginary one. A polar distortion is one that allows a polarisation which the ions on their ideal sites wouldn't, and may be only a dopant's off-centring. Shifts are from the nearest ideal sites, less the anions' mean shift. Their polarisation has no part from the electrons, and includes that of the atoms that move around a dopant or vacancy, which isn't ferroelectricity. Space groups hold within 0.012 Å, and coordinations are Hoppe's effective ones. A cell's framework is the bonds of the cations on Ti's sites, up to 1.3 times each one's mean length. The cell counts as its phase while it keeps most of the ideal framework's bonds, gains few others, and keeps roughly its shape, so it may be tilted, distorted, or rebuilt around a dopant.", "known_errors": ["Against measurements, where the first method is judged by marks that were set beforehand. In these checks alone, a cell with any polar distortion counts as having a 1/ε of 0, since none of the measured crystals is ferroelectric.", "1/ε of titanates and KTaO₃ at room temperature, in r²SCAN+rVV10, PBEsol and the LDA: 5 values are off by a mean 46%, 61% and 32%, or with signs −43%, −61% and −12% (mark 20%). That misses. Scored again afterwards, with each polar cell's own permittivity: 5 values are off by a mean 36%, 42% and 32%, or with signs −33%, −41% and −12%.", "1/ε of rutile, titanates and BaZrO₃ under 50 K, in r²SCAN+rVV10, PBEsol and the LDA: 6 values are off by a mean 32%, 49% and 31%, or with signs −27%, −49% and −2.7% (mark 20%). That misses.", "1/ε between undoped oxides or their axes, in r²SCAN+rVV10, PBEsol and the LDA: 20 changes are off by 23%, 24% and 26% of their mean size (mark 50%); the sign is right in 20, 20 and 20 of 20 (mark 80%). That passes. Scored again afterwards, with each polar cell's own permittivity: 20 changes are off by 24%, 26% and 26% of their mean size; the sign is right in 20, 19 and 20 of 20.", "1/ε with doping or alloying, in rutile, perovskites and MgO, where Al in rutile has only a sign, in r²SCAN+rVV10, PBEsol and the LDA: 7 changes are off by 132%, 122% and 136% of their mean size (mark 50%); the sign is right in 8, 5 and 7 of 10 (mark 80%). That misses. Scored again afterwards, with each polar cell's own permittivity: 7 changes are off by 62%, 72% and 63% of their mean size; the sign is right in 8, 6 and 7 of 10.", "Whether a crystal, alloy or strained film is ferroelectric when cold, in r²SCAN+rVV10, PBEsol and the LDA: it's right in 17, 15 and 17 of 19 (mark 80%). That passes.", "SrTiO₃'s permittivity between ±1 MV/cm at room temperature, from a fit that is probably extrapolated, and which of two directions in rutile a field lowers more, in r²SCAN+rVV10, PBEsol and the LDA: 1 value is off by 39%, 54% and 17%, or with signs 39%, 54% and 17% (mark 30%); the sign is right in 1, 1 and 1 of 1 (mark 100%). That misses.", "Undoped oxides' soft modes at room temperature, in r²SCAN+rVV10, PBEsol and the LDA: 11 values are off by a mean 17%, 27% and 15%, or with signs −14%, −27% and −9% (mark 15%). That misses.", "Undoped oxides' lattice constants at room temperature, in r²SCAN+rVV10, PBEsol and the LDA: 12 values are off by a mean 0.2%, 0.3% and 1.2%, or with signs −0.2%, −0.3% and −1.2% (mark 0.5%). That passes.", "Undoped oxides' optical permittivity, which for the first method is PBEsol's on its structure, in r²SCAN+rVV10, PBEsol and the LDA: 7 values are off by a mean 15%, 16% and 15%, or with signs 15%, 16% and 15% (mark 10%). That misses.", "Undoped oxides' gaps, mostly optical ones, in HSE06, the dielectric-dependent hybrid, r²SCAN+rVV10, PBEsol and the LDA: 18 values are off by a mean 8%, 6%, 29%, 42% and 40%, or with signs −2.6%, 3.0%, −29%, −42% and −40% (mark 10%); 11 changes are off by 38%, 20%, 38%, 48% and 43% of their mean size (mark 50%); the sign is right in 10, 11, 10, 9 and 10 of 11 (mark 80%). That passes.", "Undoped SrTiO₃ is slightly ferroelectric here in r²SCAN+rVV10 and PBEsol, but not in the LDA, so a change that undoes this can raise its permittivity. The real crystal isn't polar even when cold, because of its ions' quantum motion, which is left out here.", "A ferroelectric cell's permittivity is that of one frozen domain. So a dopant or strain that makes it more polar can lower it here, and yet raise it at room temperature, by bringing the Curie point nearer. No such permittivity has a check against measurements.", "A finer k-mesh moved a soft mode's force constant by up to 0.1 eV/Å² in rutile, anatase and SrTiO₃, which is about 3% of a permittivity of 100, and 30% of one of 1,000. Equivalent axes can differ by as much. Four cases were repeated whole on finer meshes, which moved their gaps by under 1%.", "In the first 63 repeats in Quantum ESPRESSO, with other potentials, PBEsol's 1/ε differed by a median 3%. Soft crystals differed more: KTaO₃'s permittivity was about 330 here and 2,500 there, and BaO's 109 and 75.", "A doped cell is one arrangement, and not an average over them. So the arrangement, and the cell's shape, can decide the sign of a change, and of a trend with the share.", "The learned potential slightly favours polar forms. Of the first 135 cells that were searched again from another seed, two ended lower, by 1 and 4 meV per formula unit. "], "doubts": ["Some of these results are doubtful; see the notes after them."], "static_permittivity_along_a_b_c": {"r²SCAN+rVV10": [457, 520, 457], "PBEsol": [800, 1000, 800], "LDA": [204, 246, 204]}, "mean_static_permittivity": {"r²SCAN+rVV10": 477, "PBEsol": 870, "LDA": 218}, "optical_permittivity_along_a_b_c": {"PBEsol on the r²SCAN+rVV10 structure": [6.34, 6.39, 6.34], "PBEsol": [6.33, 6.39, 6.33], "LDA": [6.34, 6.4, 6.34]}, "along b (the most polarisable axis in PBEsol)": {"static_permittivity's_numerical_range": {"r²SCAN+rVV10": [421, 700], "PBEsol": [660, 3270], "LDA": [216, 309]}, "permittivity_between_fields_of_±1_MV_per_cm": {"r²SCAN+rVV10": 201, "PBEsol": 224, "LDA": 169}, "polarisation_gained_in_each_field_uC_per_cm2": {"r²SCAN+rVV10": [17.69, 17.69], "PBEsol": [19.75, 19.75], "LDA": [14.86, 14.86]}, "energy_stored_in_each_field_J_per_cm3": {"r²SCAN+rVV10": [6.27, 6.27], "PBEsol": [6.41, 6.41], "LDA": [6.4, 6.4]}}, "soft_mode_along_a_b_c_per_cm": {"r²SCAN+rVV10": [32, 55, 32], "PBEsol": [32, 39, 32], "LDA": [42, 50, 42]}, "its_share_of_the_ions'_permittivity": {"r²SCAN+rVV10": [0.24, 0.5, 0.24], "PBEsol": [0.47, 0.7, 0.47], "LDA": [0.1, 0.21, 0.1]}, "the_cell's_lowest_and_highest_optical_vibration_per_cm": {"PBEsol": [32, 821]}, "gap_eV": {"r²SCAN+rVV10": 2.53, "PBEsol": 2.14, "LDA": 2.15, "HSE06": 3.65, "dielectric-dependent hybrid": 3.55}, "dielectric-dependent_hybrid's_share_of_exact_exchange": 0.157, "space_group": {"r²SCAN+rVV10": "P-4m2", "PBEsol": "P-4m2", "LDA": "P-4m2"}, "a_b_c_A": {"r²SCAN+rVV10": [3.88, 3.894, 3.88], "PBEsol": [3.87, 3.892, 3.87], "LDA": [3.836, 3.86, 3.836]}, "angles_deg": {"r²SCAN+rVV10": [90.0, 90.0, 90.0], "PBEsol": [90.0, 90.0, 90.0], "LDA": [90.0, 90.0, 90.0]}, "volume_per_formula_unit_A3": {"r²SCAN+rVV10": 58.63, "PBEsol": 58.28, "LDA": 56.82}, "mean_polar_shift_of_Ti_along_a_b_c_A": {"r²SCAN+rVV10": [0.0, 0.0, 0.0], "PBEsol": [0.0, 0.0, 0.0], "LDA": [0.0, 0.0, 0.0]}, "mean_angle_at_the_anions_that_join_octahedra_deg": {"r²SCAN+rVV10": 169.5, "PBEsol": 168.1, "LDA": 167.8}, "what_explains_them_in_r²SCAN+rVV10": {"by_element": {"La": {"mean_bond_A": 2.662, "shortest_bond_A": 2.578, "coordination": 11.3, "largest_shift_A": 0.0, "mean_PBEsol_born_charge_along_a_b_c_e": [4.02, 4.42, 4.02]}, "Sr": {"mean_bond_A": 2.726, "shortest_bond_A": 2.587, "coordination": 11.4, "largest_shift_A": 0.04, "mean_PBEsol_born_charge_along_a_b_c_e": [2.55, 2.56, 2.55]}, "Ti": {"mean_bond_A": 1.948, "shortest_bond_A": 1.905, "coordination": 5.9, "largest_shift_A": 0.06, "mean_PBEsol_born_charge_along_a_b_c_e": [7.14, 7.1, 7.14]}, "O": {"largest_shift_A": 0.24, "mean_PBEsol_born_charge_along_a_b_c_e": [-3.25, -3.27, -3.25]}}, "framework's_bonds": {"ideal": 48, "lost": 0, "new": 0}, "valence_edge": {"over_the_mean_potential_at_the_oxygen_cores_eV": 122.18, "elements'_shares": {"O": 0.98}}, "conduction_edge": {"over_the_mean_potential_at_the_oxygen_cores_eV": 124.71, "elements'_shares": {"Ti": 0.93, "O": 0.05}}}, "changes": {"from": "perovskite SrTiO₃, stress-free", "1000 over the mean static permittivity": {"r²SCAN+rVV10": 0.6, "PBEsol": -1.9, "LDA": 3.1, "methods_agree_on_the_sign": "no"}, "the permittivity between fields of ±1 MV/cm along the most polarisable axis": {"r²SCAN+rVV10": -38.0, "PBEsol": -43.0, "LDA": -26.0, "methods_agree_on_the_sign": "yes"}, "the gap, in eV": {"r²SCAN+rVV10": 0.15, "PBEsol": 0.02, "LDA": 0.17, "HSE06": 0.16, "dielectric-dependent hybrid": 0.13, "methods_agree_on_the_sign": "too close to tell"}}, "r²SCAN+rVV10_structure": {"cell_A": [[7.76, 0.0, 0.0], [0.0, 7.789, 0.0], [0.0, 0.0, 7.76]], "fractional_positions": {"La": "0.0000 0.0000 0.0000; 0.0000 0.5000 0.0000", "Sr": "0.0000 0.0010 0.5000; 0.0000 0.4948 0.5000; 0.5000 0.9990 0.0000; 0.5000 0.5052 0.0000; 0.5000 0.5000 0.5000", "Ti": "0.2548 0.2468 0.2551; 0.2548 0.2468 0.7449; 0.2551 0.7532 0.2548; 0.2551 0.7532 0.7452; 0.7452 0.2468 0.2551; 0.7452 0.2468 0.7449; 0.7449 0.7532 0.2548; 0.7449 0.7532 0.7452", "O": "0.2184 0.2506 0.0000; 0.0000 0.2486 0.2666; 0.2392 0.0000 0.2392; 0.2629 0.2600 0.5000; 0.0000 0.2486 0.7334; 0.2392 0.0000 0.7608; 0.2666 0.7514 0.0000; 0.0000 0.7494 0.2184; 0.2431 0.5000 0.2431; 0.2207 0.7436 0.5000; 0.0000 0.7494 0.7816; 0.2431 0.5000 0.7569; 0.7816 0.2506 0.0000; 0.5000 0.2564 0.2207; 0.7608 0.0000 0.2392; 0.7371 0.2600 0.5000; 0.5000 0.2564 0.7793; 0.7608 0.0000 0.7608; 0.7334 0.7514 0.0000; 0.5000 0.7400 0.2629; 0.7569 0.5000 0.2431; 0.7793 0.7436 0.5000; 0.5000 0.7400 0.7371; 0.7569 0.5000 0.7569"}}, "notes_on_the_results": {"doubts": ["In r²SCAN+rVV10 and PBEsol a vibration that carries a dipole is so soft that the static permittivity along b (the most polarisable axis in PBEsol) is uncertain by more than 20%.", "The functionals differ more than twofold on the static permittivity along b (the most polarisable axis in PBEsol)."]}, "run_times": ["a search with the learned potential PET-MAD (39 atoms): 358 s on 16 vCPUs (AMD EPYC).", "a search with the learned potential PET-MAD (39 atoms): 556 s on 32 vCPUs (AMD EPYC).", "PBEsol relaxation in VASP, 7 runs (39 atoms): 376 to 950 s each on 32 vCPUs (AMD EPYC).", "PBEsol forces on displaced atoms in VASP, 3 runs (39 atoms): 907 to 1,249 s each on 32 vCPUs (AMD EPYC, Intel Xeon).", "r²SCAN+rVV10 relaxation in VASP (39 atoms): 1,138 s on 32 vCPUs (Intel Xeon).", "PBEsol permittivity and Born charges by perturbation theory in VASP, 2 runs (39 atoms): 1,951 to 2,639 s each on 32 vCPUs (AMD EPYC).", "r²SCAN+rVV10 forces on displaced atoms in VASP, 3 runs (39 atoms): 715 to 1,754 s each on 32 vCPUs (AMD EPYC, Intel Xeon).", "r²SCAN+rVV10 relaxation under constant forces in VASP, 2 runs (39 atoms): 1,023 to 1,970 s each on 32 vCPUs (Intel Xeon).", "r²SCAN+rVV10 levels on a fine mesh in VASP (39 atoms): 800 s on 32 vCPUs (AMD EPYC).", "PBEsol relaxation under constant forces in VASP (39 atoms): 800 s on 32 vCPUs (AMD EPYC).", "PBEsol levels on a fine mesh in VASP, 2 runs (39 atoms): 621 to 736 s each on 32 vCPUs (AMD EPYC).", "LDA relaxation in VASP (39 atoms): 1,223 s on 32 vCPUs (AMD EPYC).", "LDA forces on displaced atoms in VASP, 2 runs (39 atoms): 165 to 703 s each on 32 vCPUs (Intel Xeon).", "LDA permittivity and Born charges by perturbation theory in VASP (39 atoms): 2,582 s on 32 vCPUs (Intel Xeon).", "LDA relaxation under constant forces in VASP (39 atoms): 568 s on 32 vCPUs (AMD EPYC).", "LDA levels on a fine mesh in VASP (39 atoms): 395 s on 32 vCPUs (Intel Xeon).", "HSE06 single point in VASP (39 atoms): 1,232 s on 32 vCPUs (AMD EPYC).", "dielectric-dependent hybrid single point in VASP (39 atoms): 866 s on 32 vCPUs (AMD EPYC)."]}